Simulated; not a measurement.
{"formula": "Yb3Cu6Sn5", "space_group": "Immm", "property": "plasma frequency and Fermi velocity", "method": {"name": "r²SCAN", "program": "The DFT code and BoltzTraP2 26.3.1", "known_error": "In our tests on 28 metals, its plasma frequencies missed the measured ones by 13% in the median and were mostly too high, most of all in the magnets Fe and FeSn, at 1.7 and 2.6 times the measured."}, "notes": ["BoltzTraP2 interpolated the bands from 901 irreducible k-points. The sums over the Fermi surface are at 300 K, without spin–orbit coupling. The plasma frequency is Drude's, unscreened. All electrons are taken to have one mean free path λ, which isn't calculated. Correlations that make electrons heavier are left out.", "The remaining notes are on the crystal's structure and ground state.", "r²SCAN binds trivalent Yb too weakly, by about 0.6 eV for each Yb atom beyond its usual error, and divalent YbCl₂ by 0.4, in our tests against measurement. It also puts Yb's filled 4f levels too high, which narrows the gap of a compound of divalent Yb or closes it."], "caution": "The crystal's structure or ground state is in some doubt; see the notes after the results.", "values": {"plasma_frequency_eV": 3.37, "rms_fermi_velocity_1e5_m_per_s": 3.76, "resistivity_times_mean_free_path_1e-16_ohm_m2": 17.5, "lowest_plasma_frequency_eV": 3.17, "highest_plasma_frequency_eV": 3.58, "resistivity_times_mean_free_path_along_best_axis_1e-16_ohm_m2": 16.8, "resistivity_times_mean_free_path_along_worst_axis_1e-16_ohm_m2": 18.7}, "structure": {"cell": {"a": 4.332, "b": 9.879, "c": 12.651}, "sites": [["Yb", "2a", 0, 0, 0], ["Yb", "4i", 0, 0, 0.3084], ["Cu", "4h", 0, 0.1916, 0.5], ["Cu", "8l", 0, 0.2829, 0.12], ["Sn", "2d", 0.5, 0, 0.5], ["Sn", "8l", 0, 0.3475, 0.3311]], "relaxed_in": "r²SCAN", "starting_structure": "a measured one from the Crystallography Open Database"}, "ground_state": {"method": "r²SCAN", "program": "dft", "energy_above_hull_meV_per_atom": 2, "magnetic_order": "none"}, "notes_on_the_results": {"notes": ["The plasma frequency is 3.58 eV along b, 3.36 along a and 3.17 along c, with a root mean square of 3.37. On their own k-mesh, these sums have 0.60 states per eV and atom at the Fermi level.", "The resistivity times λ is 16.8 × 10⁻¹⁶ Ω m² along a, 17.0 along b and 18.7 along c, with a harmonic mean of 17.5.", "The remaining notes are on the crystal's structure and ground state.", "Spin–orbit coupling takes the ground state's density of states at the Fermi level from 0.66 to 1.49 per eV per atom. So large a change may come from a sharp peak, and is then unreliable."]}, "run_times": {"this_property": ["r²SCAN single point with band energies, 8 runs (14 atoms, 160 k-points): from 16 s (bands at 54 k-points) to 43 s (bands at 320 k-points) on 16 vCPUs (AMD EPYC), summing to 4.3 min.", "BoltzTraP2, band interpolation and Boltzmann transport, 4 runs (14 atoms, 27 bands): from 12 s (54 irreducible k-points) to 22 s (901 irreducible k-points) on 4 vCPUs (AMD EPYC), summing to 62 s.", "Together these used 73 vCPU-minutes."]}}